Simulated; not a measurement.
{"formula": "KSb5S8", "space_group": "Pc", "property": "the gap and the moments in HISS, a hybrid with two range separations", "method": {"name": "a middle-range hybrid, starting from the crystal as relaxed in r²SCAN+rVV10", "program": "dft", "run_in": "HISS", "in_general": "HISS has exact exchange only at middle range (Lucero et al., 2012). Spin–orbit coupling and zero-point motion are left out. Allowing for those, in our tests it usually beat HSE06 in main-group semiconductors above 1.5 eV (tetrahedral ones mostly within 0.3), copper and silver halides, and wide-gap ionic crystals, though there it stays too narrow. Narrower gaps were too wide, and transition-metal oxides' by up to 3 eV. The DFT code gives the levels and the moments, and our own scripts find the band edges among them.", "caveats": ["The authors of HISS fitted its three parameters partly to the band gaps of a small set of solids, and this crystal may have been among them."]}, "notes": ["The DFT code calculated the crystal as relaxed in r²SCAN+rVV10, with no atom moved, in HISS, which has exact exchange only at middle range, on PBE: at most 36%, where two electrons are 0.8 Å apart, and none where they meet or are far apart."], "structure": {"cell": {"a": 8.183, "b": 19.437, "c": 12.074, "beta": 131.16}, "sites": [["K", "2a", 0, 0.0507, 0], ["K", "2a", 0.0763, 0.441, 0.2703], ["Sb", "2a", 0.0549, 0.1294, 0.734], ["Sb", "2a", 0.2591, 0.2606, 0.2551], ["Sb", "2a", 0.2812, 0.2274, 0.5612], ["Sb", "2a", 0.4449, 0.3709, 0.0579], ["Sb", "2a", 0.4847, 0.0457, 0.4684], ["Sb", "2a", 0.5005, 0.4574, 0.7193], ["Sb", "2a", 0.6723, 0.1505, 0.2956], ["Sb", "2a", 0.68, 0.214, 0.0029], ["Sb", "2a", 0.8725, 0.2888, 0.8129], ["Sb", "2a", 0.9149, 0.3519, 0.5328], ["S", "2a", 0.0357, 0.1587, 0.2137], ["S", "2a", 0.0596, 0.4011, 0.8543], ["S", "2a", 0.077, 0.1105, 0.5429], ["S", "2a", 0.0961, 0.4606, 0.5517], ["S", "2a", 0.2483, 0.2781, 0.7317], ["S", "2a", 0.2973, 0.2243, 0.0818], ["S", "2a", 0.413, 0.0817, 0.9563], ["S", "2a", 0.4718, 0.4033, 0.2644], ["S", "2a", 0.513, 0.3423, 0.6034], ["S", "2a", 0.5118, 0.0355, 0.2797], ["S", "2a", 0.5509, 0.4927, 0.0547], ["S", "2a", 0.6286, 0.1972, 0.4648], ["S", "2a", 0.6517, 0.1661, 0.8058], ["S", "2a", 0.8562, 0.323, 0.0057], ["S", "2a", 0.8681, 0.0172, 0.6853], ["S", "2a", 0.914, 0.2936, 0.3518]], "relaxed_in": "r²SCAN+rVV10", "starting_structure": "a calculated one from the Materials Project"}, "values": {"band_gap_by_HISS_in_eV": 2.47, "excess_of_the_least_direct_gap_over_the_band_gap_by_HISS_in_eV": 0.02}, "notes_on_the_results": {"notes": ["Band gap (HISS): 2.47 eV, indirect, from a point near k = (0.26, 0, 0.16) to a point near k = (0.17, 0.03, 0.15). At their nearest, the two edges' k-points lie 0.09 Å⁻¹ apart. The least direct gap is 2.49 eV, at a point near k = (0.23, 0.06, 0.14). r²SCAN+rVV10's own gap is 1.77 eV, and its least direct gap is 1.79 eV. Here k is in the reciprocal axes of the conventional cell."]}, "run_times": {"this_calculation": ["HISS single point with band energies (56 atoms, 4 k-points, bands at 9 k-points): 37 min on 32 vCPUs (Intel Xeon)."]}}